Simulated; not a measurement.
{"formula": "MgV2O4", "space_group": "P-1", "property": "band gap and magnetic moments under pressure", "method": {"name": "r²SCAN+U (U = 1 eV on V), from cells of slightly less and more volume with the shape and atoms relaxed, at 0 K", "program": "dft", "known_error": "In our tests of r²SCAN on nine mostly stiff crystals without moments, the gap's dE/d ln V was on average 1.0 eV from the measured one and its dE/dP 7 meV per GPa, though a soft crystal's error per GPa can be many times that, and those tests say nothing of a magnet's slopes."}, "notes": ["The remaining notes are on the crystal's structure and ground state.", "In our tests on oxides, the gap in r²SCAN with a U missed measured ones by 0.5 eV on average, and was about as often too wide as too narrow.", "r²SCAN+U can choose the wrong magnetic order, or give one to a crystal that really has none.", "With a U, an order of the d orbitals can distort a crystal far more than it really does."], "caution": "Some of these results are doubtful; see the notes after them.", "structure": {"cell": {"a": 2.959, "b": 5.135, "c": 5.189, "alpha": 103.39, "beta": 105.72, "gamma": 90.68}, "sites": [["Mg", "1a", 0, 0, 0], ["V", "2i", 0.2359, 0.7339, 0.4615], ["O", "2i", 0.142, 0.3515, 0.2966], ["O", "2i", 0.3748, 0.1062, 0.7409]], "relaxed_in": "r²SCAN+U (U = 1 eV on V)", "starting_structure": "a calculated one from the Materials Project"}, "values": {"gap_slope_with_pressure_meV_per_GPa": -10.3, "gap_slope_with_log_volume_eV": 1.5, "least_direct_gap_slope_with_log_volume_eV": 0.72, "log_moment_slope_with_log_volume": 0.26, "hydrostatic_bulk_modulus_GPa": 146}, "ground_state": {"method": "r²SCAN+U", "program": "dft", "energy_above_hull_meV_per_atom": 57, "band_gap_eV": 1.06, "magnetic_order": "antiferromagnetic"}, "notes_on_the_results": {"notes": ["With 2% less and more volume (steps of 0.02 in ln V), and the shape and atoms relaxed, in the same magnetic order, the pressure changes by +3.03 and −2.80 GPa, which is a bulk modulus of 146 GPa. Each 1% of volume changes a by 0.36%, b by 0.22% and c by 0.43%, and the angles too.", "The r²SCAN+U gap changes by −30 meV when squeezed and by +30 meV when stretched, so dE/d ln V is 1.50 eV and dE/dP is −10.3 meV per GPa.", "The least direct gap changes by −15 meV when squeezed and by +14 meV when stretched, so its dE/d ln V is 0.72 eV and its dE/dP is −4.9 meV per GPa.", "The integral of the spin density's size, which is 0.57 μB per atom, changes by −0.53% when squeezed and by +0.51% when stretched, so d ln m/d ln V is 0.26.", "A slope of under 1 eV in the volume is within the method's error, so even its sign is unsure.", "The remaining notes are on the crystal's structure and ground state.", "The crystal's relaxation began in space group C2/m with 7 atoms in the primitive cell, and didn't keep that symmetry.", "The crystal lies 57 meV per atom above another structure of this formula, one from the Materials Project in space group I4_1/a."]}, "run_times": {"this_property": ["r²SCAN+U relaxation in a fixed cell, 9 runs (14 atoms, 288 k-points, spin-polarised): from 17 s (1 step) to 57 s (5 steps) on 16 vCPUs (AMD EPYC), summing to 5.2 min.", "r²SCAN+U single point with band energies, 3 runs (14 atoms, 288 k-points, bands at 126 k-points, spin-polarised): 16 to 21 s each on 16 vCPUs (AMD EPYC), summing to 58 s.", "Together these used 99 vCPU-minutes."]}}